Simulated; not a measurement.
{"formula": "WSe2", "space_group": "P6_3/mmc", "property": "thermal expansion", "method": {"name": "the quasi-harmonic approximation to first order (Grüneisen's relation), by finite displacements in r²SCAN+rVV10", "program": "The DFT code for the forces and stresses, with our own scripts for the phonons and their sums", "known_error": "In our test of r²SCAN+rVV10 on four simple layered crystals, none of them a halide, a metal or a magnet, the mean coefficient was up to 15% from the measured one, and an axis's up to a third."}, "notes": ["The phonons are frozen waves at the 4 distinct wavevectors of a superlattice 13.1 Å across, in supercells of up to 24 atoms, with the crystal pulled and pushed by up to 0.8%. The modes that bend and part the layers lie in a small part of the zone, so our own scripts interpolate the force constants to a dense mesh, leaving out the long-range field of any polar mode.", "The modes and the stiffness are kept as at 0 K, so above 300 K a real crystal's coefficient usually rises further than these do.", "The full quasi-harmonic approximation, which lets the crystal soften as it swells, tends to overshoot in insulators. Here the full approximation takes each frequency as a straight line in the strain. In our test on seven cubic crystals, a fifth to a third of its rise over the first-order value came from that simplification.", "The listed modes are at the volume of 0 K, and their Grüneisen parameters are for pressure from all sides. A single mode's is less sure than a group's, above all at a low frequency.", "Left out are defects, melting and other changes of phase, and any anharmonicity beyond the modes' shift with strain.", "A mean coefficient is over the directions, and at one temperature unless a range is named. The bulk moduli are Reuss's bound. Those at 0 and 300 K are the static lattice's at those temperatures' volumes, so they have only the softening that comes from swelling. The modes are grouped by frequency, and their Grüneisen parameters are weighted by heat capacity. Those, the thermal pressures and any compliances are at the volume of 0 K with zero-point motion, and the mean coefficient is the thermal pressure over three times the modulus there.", "Wavevectors q are in the reciprocal axes of the conventional cell.", "The values leave out spin–orbit coupling.", "The remaining notes are on the crystal's structure and ground state.", "The gap in r²SCAN+rVV10 is typically 20 to 30% too narrow, by our tests."], "values": {"mean_linear_expansion_at_300_K_1e-6_per_K": 7.6, "expansion_by_axis_at_300_K_1e-6_per_K": {"a": 6.5, "b": 6.5, "c": 9.7}, "thermal_pressure_by_axis_at_300_K_MPa_per_K": {"a": 1.7, "b": 1.7, "c": 0.6}, "compliances_at_0_K_per_TPa": {"S11 + S12": 4.18, "S13": -0.95, "S33": 21.6}, "mean_linear_expansion_by_temperature_1e-6_per_K": {"100 K": 5.4, "200 K": 7.1, "300 K": 7.6, "400 K": 7.8, "500 K": 7.8, "700 K": 7.9, "1000 K": 8.0, "1300 K": 8.0}, "mean_linear_expansion_from_300_to_1000_K_1e-6_per_K": 7.9, "fully_quasi_harmonic_expansion_at_300_K_1e-6_per_K": 8.0, "mean_gruneisen_parameter_at_300_K": 0.47, "mean_frequency_by_third_of_the_modes_cm-1": {"lowest": 100, "middle": 210, "highest": 259}, "gruneisen_parameter_by_third_of_the_modes": {"lowest": 0.7, "middle": 0.3, "highest": 0.3}, "part_of_mean_expansion_by_third_of_the_modes_1e-6_per_K": {"lowest": 4.2, "middle": 1.8, "highest": 1.6}, "thermal_pressure_at_300_K_MPa_per_K": 0.87, "zero_point_swelling_percent_of_volume": 0.26, "volume_at_300_K_Å3_per_atom": 20.82, "density_at_300_K_g_per_cm3": 9.09, "static_bulk_modulus_GPa": 39, "bulk_modulus_at_0_K_GPa": 38, "bulk_modulus_at_300_K_GPa": 36, "heat_capacity_at_constant_pressure_at_300_K_J_per_K_mol_atoms": 23.2, "specific_heat_at_300_K_J_per_g_K": 0.203, "calculated_wavevectors": [{"at": "Γ", "modes_as_cm-1_and_gruneisen_parameter": [[22, 6.5], [22, 6.5], [37, 8.3], [174, 0.2], [174, 0.2], [176, 0.31], [176, 0.31], [248, 0.2], [248, 0.2], [248, 0.21], [248, 0.21], [251, 0.16], [255, 0.42], [308, 0.18], [310, 0.28]]}, {"at": "q = (1/4, 0, 0)", "modes_as_cm-1_and_gruneisen_parameter": [[67, 1.4], [69, 1.3], [75, 0.3], [78, 0.8], [112, 0.3], [114, 0.5], [185, 0.2], [186, 0.33], [207, 0.24], [210, 0.44], [224, 0.27], [226, 0.33], [245, 0.24], [245, 0.25], [265, 0.21], [268, 0.38], [280, 0.26], [281, 0.31]]}, {"at": "M", "modes_as_cm-1_and_gruneisen_parameter": [[98, 0.2], [101, 0.5], [122, 0.3], [128, 0.7], [129, 0.1], [132, 0.3], [193, 0.22], [195, 0.36], [211, 0.29], [217, 0.61], [231, 0.34], [232, 0.39], [241, 0.26], [242, 0.3], [259, 0.33], [259, 0.38], [265, 0.32], [266, 0.37]]}, {"at": "q = (1/4, 1/4, 0)", "modes_as_cm-1_and_gruneisen_parameter": [[109, 0.2], [113, 0.5], [114, 0.3], [119, 0.7], [128, 0.2], [130, 0.4], [204, 0.27], [207, 0.43], [213, 0.26], [218, 0.55], [219, 0.29], [221, 0.39], [249, 0.28], [250, 0.34], [255, 0.33], [255, 0.36], [260, 0.28], [262, 0.38]]}]}, "measured": ["Measured: bulk modulus 72 GPa.", "Measured: density 9 g/cm³ (hexagonal).", "Measured: density 9.4 g/cm³ (2H).", "Measured: heat capacity 72.6 J/(mol K) (298.15 K).", "Measured on WSe2 (hexagonal layered, P63/mmc): linear thermal expansion coefficient 3.5 10⁻⁶/K (monolayer, film, in the basal plane, 291 to 837 K, 4D-STEM nanobeam electron diffraction).", "Measured: volume 20.15 Å³/atom (diffraction).", "Measured: volume 20.26 Å³/atom (diffraction)."], "structure": {"cell": {"a": 3.3, "c": 13.149}, "sites": [["W", "2c", "1/3", "2/3", 0.25], ["Se", "4f", "1/3", "2/3", 0.6233]], "relaxed_in": "r²SCAN+rVV10", "starting_structure": "a measured one from the Crystallography Open Database"}, "ground_state": {"method": "r²SCAN+rVV10", "program": "dft", "energy_above_hull_meV_per_atom": 0, "magnetic_order": "none"}, "notes_on_the_results": {"notes": ["As a check, a set that samples the zone more coarsely (the 3 distinct wavevectors of a superlattice 9.9 Å across, in supercells of up to 18 atoms) gives a mean coefficient of 7.5 × 10⁻⁶/K and a mean Grüneisen parameter of 0.46. Along an axis the two sets' coefficients differ by up to 0.3 × 10⁻⁶/K.", "In the coarser set of wavevectors, the Grüneisen parameters of the groups of modes differ by up to 0.02, and their mean frequencies by up to 1%.", "No mode at these wavevectors has a negative Grüneisen parameter.", "In DFT the crystal has no imaginary mode at the wavevectors that were calculated for these numbers, at the volume that it has at rest. It is stable throughout the zone in the learned potentials PET-OMAD and PET-MAD, on structures that the potentials relaxed and DFT didn't.", "A separate calculation of its harmonic spectrum, by frozen waves, found no imaginary mode at its own wavevectors."]}, "run_times": {"this_property": ["The learned potential PET-OMAD, relaxation, and quasi-harmonic phonons in supercells (6-atom unit cell): 52 s on 4 vCPUs (Intel Xeon).", "The learned potential PET-MAD, relaxation, and quasi-harmonic phonons in supercells (6-atom unit cell): 56 s on 4 vCPUs (Intel Xeon).", "The learned potential PET-OMat, relaxation (6 atoms): 8 s on 4 vCPUs (Intel Xeon).", "r²SCAN+rVV10 single point, 28 runs (6 atoms): from 5 s (300 k-points) to 43 s (200 k-points) on 4 vCPUs (AMD EPYC), summing to 9.3 min.", "r²SCAN+rVV10 single point, 68 runs: from 13 s (12 atoms, 96 k-points) to 36 s (24 atoms, 48 k-points) on 16 vCPUs (AMD EPYC), summing to 26 min.", "Together these used 7.6 vCPU-hours."]}}